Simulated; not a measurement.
{"formula": "AgInS2", "space_group": "Pna2_1", "property": "point defect", "of": {"defect": "Sn on In's site"}, "method": {"name": "r²SCAN supercell at one k-point, searched from several starting structures in PBEsol, corrected for its size, and set against HSE06's band edges", "program": "VASP 6.6.1, with our DFT code for the band edges and the permittivity, and pydefect 0.10.1 for the correction", "known_error": "Twenty donors' levels were 0.15 eV from measured ones on average, but the seven deeper than 0.1 eV were 0.4 off and the worst 1.4; formation energies were 0.5 eV off for Schottky and Frenkel pairs, nearly all in halides, and a like calculation of neutral oxygen vacancies was 0.8 eV off."}, "notes": ["Charges from +1 to −1 were calculated, in a supercell of 48 atoms whose images lie 9.8 Å apart. There, at one mean-value k-point, away from Γ, VASP relaxed ten defect structures with PBEsol, and then, with r²SCAN, the best at each charge that the defect held. A relaxation stops, often at its first step in the second functional, once it is predicted to gain under 4 meV more in the first or 8 meV in the second, and that gain is counted. One that runs out of steps may have up to 50 meV left. The size correction (after Kumagai and Oba) uses a static permittivity of 9.1 to 9.7 by axis.", "Only the nearest neighbours are listed, so longer bonds may be left out.", "The remaining notes are on the crystal's structure and ground state.", "r²SCAN puts Cu's and Ag's filled d levels too high, so such a compound's gap is typically 0.6 to 1.1 eV too narrow, and can close."], "caution": "Some of these results are doubtful; see the notes after them.", "structure": {"cell": {"a": 7.049, "b": 8.297, "c": 6.744}, "sites": [["Ag", "4a", 0.0883, 0.124, 0], ["In", "4a", 0.0771, 0.6258, -0.0046], ["S", "4a", 0.0719, 0.6217, 0.3637], ["S", "4a", 0.0892, 0.1285, 0.3786]], "relaxed_in": "r²SCAN", "starting_structure": "a measured one from the Crystallography Open Database"}, "values": {"host_band_gap_eV": 1.6, "stable_charges": null, "transition_levels": [{"charges": "+1/0", "above_valence_band_eV": null, "below_conduction_band_eV": null}, {"charges": "0/-1", "above_valence_band_eV": null, "below_conduction_band_eV": null}], "formation_energy_with_fermi_level_at_valence_band_top_eV": {"+1": -0.69, "0": null, "-1": 2.28}, "formation_energy_with_fermi_level_in_mid_gap_eV": null, "growth_for_these_energies": {"favours_the_defect": "most", "chemical_potentials_from_elements_at_0_K_eV": {"Sn": -0.32, "In": -1.0}, "in_equilibrium_with": ["elemental Ag", "solid AgInSnS₄ from the Materials Project"]}, "unpaired_electrons": {"+1": 0, "0": 1, "-1": 0}}, "ground_state": {"method": "r²SCAN", "program": "our DFT code", "energy_above_hull_meV_per_atom": 0, "magnetic_order": "none"}, "notes_on_the_results": {"notes": ["Aligned by the mean electrostatic potential, HSE06's valence-band top lies 0.47 eV below r²SCAN's, and its conduction-band bottom 0.18 eV above r²SCAN's, whose gap is 0.96 eV with the supercell's settings. Unless it is said below, a deep level stays put while those edges move, so its depth changes by that edge's shift.", "The charges' crossing (+1/−1) lies 1.48 eV above the valence-band top.", "At a charge of +1, it has 4 S at 2.43 Å, where In had 4 S at 2.48 Å. At a charge of −1, it has 3 S at 2.62 Å, where In had 4 S at 2.48 Å (of which 1 S is now 3.24 Å away), and lies 0.4 Å off the site, and one S atom has moved 1.2 Å away from the defect's site. At a charge of 0 the defect has the localised electron. 26% of its orbital is on one Sn, with 50% in all on four S nearby. The Sn's 4 bonds to S, of 2.43 Å, lengthen by 0.15 Å.", "The following capture's numbers are only for information, and aren't settled, since the energy of one of its two charges isn't. At a charge of 0 the defect can capture a hole from the valence-band top, which frees 1.41 eV. The atoms then move, by 2.8 amu^½ Å in mass-weighted distance, and give 0.54 eV to phonons, so the emission peaks at 0.88 eV. Of that relaxation, 0.09 eV is the correction for the cell's size, mostly for the ions' polarisation beyond it. The motion and its forces are only those within the cell. By the forces that set off that motion, the phonons' mean energy is 31 meV, and so the Huang–Rhys factor is 17. That makes the band 0.30 eV wide at half its height in the cold, and 0.42 eV at 300 K. The two states' parabolas cross 0.36 eV up, which is the classical barrier to capture without light. Any error in HSE06's gap passes into these energies.", "At a charge of 0 the electron is loosely trapped. In our tests such ones came out up to 1.1 eV deeper than in HSE06, so that charge's energy and levels aren't settled. That charge may be the lowest in mid-gap, so the energy there isn't settled.", "These numbers aren't settled, and are only for information. The charges that came out stable are +1, 0 and −1. With the Fermi level at the valence-band top, the formation energy came out at 0.73 eV at a charge of 0. A localised carrier's energy is from an orbital of the distorted cell without it, and moves with its band edge from r²SCAN to HSE06. Counted from the valence-band top, the runs put the level (+1/0) at 1.41 eV and the level (0/−1) at 1.55 eV. In mid-gap the formation energy came out at 0.12 eV.", "With the Fermi level less than 0.69 eV above the valence-band top its energy is below zero, so it would form until it had pushed the Fermi level back.", "Another form of this crystal is 1 meV per atom lower, so this one may be unstable to a distortion that this supercell can't hold."]}, "run_times": {"this_property": ["Our DFT code, r²SCAN single point (16 atoms, 36 k-points): 14 s on 4 vCPUs (AMD EPYC).", "Our DFT code, HSE06 single point (16 atoms, 54 k-points): 3.7 min on 16 vCPUs (AMD EPYC).", "Our DFT code, r²SCAN single point with band energies (16 atoms, 54 k-points, bands at 4 k-points): 22 s on 4 vCPUs (AMD EPYC).", "Our DFT code, r²SCAN DFPT Γ-point phonons, permittivity and Born charges with their ground state (16 atoms, 72 k-points, 294-point k-mesh for the density and further k-points of its own for the field's response): 3.9 min on 16 vCPUs (AMD EPYC).", "pydefect, finite-size charge corrections, 14 runs: 2 to 3 s each on 4 vCPUs, summing to 32 s.", "Its runs, timed or not, include those on the perfect crystal, and any on an element, but not those behind its hull of competing phases."]}}